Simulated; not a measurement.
{"formula": "MgZr7", "space_group": "Fm-3m", "property": "relaxed structure and formation energy", "method": {"name": "r²SCAN", "program": "dft", "known_error": "On alloys and other crystals with few anions or none in our tests, it missed measured formation enthalpies by 0.05 eV per atom and volumes by 1.5% on average. Its competing phases and elements may have used any of our builds. Put on one zero, their energies agreed within 0.13 meV per atom in nine of ten, but about one magnetic run in fifty ended in another state."}, "notes": ["A learned potential took the relaxation's first steps, and DFT finished it. No distortion of lower symmetry was looked for, except any that an order of spins or orbitals brings, so the crystal may be unstable against one.", "The hull is built from a list of measured and predicted phases of these elements, in the same method. Most of those were relaxed by a learned potential and then loosely by DFT, which in a few left the potential's cell as it was.", "In our tests the cohesive energies of 22 transition metals missed by 0.4 eV per atom on average, and a compound carries its elements' errors in proportion.", "The states at the Fermi level are averaged over about 0.1 eV.", "A label such as Zr1 counts that element's sites, in the structure's order.", "The formation energy is relative to hcp Mg and ω-Zr (lower in r²SCAN than its usual form).", "Our list of phases has no other structure of this formula, so none was compared."], "values": {"formation_energy_eV_per_atom": 0.095, "energy_above_hull_meV_per_atom": 101, "cohesive_energy_eV_per_atom": 5.1, "band_gap_eV": 0.0, "states_at_fermi_level_per_eV_per_atom": 1.58, "unenhanced_sommerfeld_coefficient_mJ_per_K2_per_mol_of_atoms": 3.73, "density_g_per_cm3": 5.97, "volume_Å3_per_atom": 23.07, "magnetic_order": "none", "dimensions_of_bonding": 3, "is_polar": false, "nearest_neighbours_Å": {"Mg–Zr": 3.2, "Zr–Zr": 3.2}, "neighbours": {"Mg": "12 Zr at 3.20 Å [cuboctahedron]", "Zr1": "12 Zr at 3.20 Å [cuboctahedron]", "Zr2": "10 Zr at 3.20 Å and 2 Mg at 3.20 Å [cuboctahedron]"}, "lowest_mixture_of_other_formulas": [{"formula": "Zr", "share_of_atoms": 0.75}, {"formula": "MgZr", "space_group": "P4/nmm", "share_of_atoms": 0.25, "formation_energy_eV_per_atom": -0.023, "structure_is_from": "OQMD"}], "energy_above_that_mixture_meV_per_atom": 101}, "structure": {"cell": {"a": 9.037}, "sites": [["Mg", "4a", 0, 0, 0], ["Zr", "4b", 0.5, 0.5, 0.5], ["Zr", "24d", 0, 0.25, 0.25]], "relaxed_in": "r²SCAN", "before_relaxation": {"source": "a calculated one from the Alexandria database", "space_group": "Fm-3m", "cell": {"a": 9.027}, "sites": [["Mg", "4a", 0, 0, 0], ["Zr", "4b", 0.5, 0.5, 0.5], ["Zr", "24d", 0, 0.25, 0.25]]}}, "notes_on_the_results": {"notes": ["The relaxed crystal is itself among the listed phases, one from Alexandria.", "No lower state came from starting with parallel or opposed spins."]}, "run_times": {"relaxation_and_ground_state": ["The learned potential PET-MAD, first guess at the structure, which DFT may not use (8 atoms): 9 s on 4 vCPUs (AMD EPYC).", "r²SCAN single point, 16 runs: from 5 s (8 atoms, 6×6×6 k-mesh, light settings) to 33 s (16 atoms, 108 k-points, spin-polarised, light settings) on 4 vCPUs (AMD EPYC), summing to 3.5 min.", "r²SCAN relaxation (8 atoms, 6×6×6 k-mesh, 5 steps): 11 s on 4 vCPUs (AMD EPYC).", "r²SCAN single point with band energies (8 atoms, 6×6×6 k-mesh, bands at 68 k-points): 12 s on 4 vCPUs (AMD EPYC).", "Together these used 16 vCPU-minutes."]}}